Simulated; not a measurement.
{"formula": "Zr4Ta3", "space_group": "I4/mmm", "property": "relaxed structure and formation energy", "method": {"name": "r²SCAN", "program": "dft", "known_error": "On alloys and other crystals with few anions or none in our tests, it missed measured formation enthalpies by 0.05 eV per atom and volumes by 1.5% on average. Its competing phases and elements may have used any of our builds. Put on one zero, their energies agreed within 0.13 meV per atom in nine of ten, but about one magnetic run in fifty ended in another state."}, "notes": ["The values with spin–orbit coupling rest on a further run, with no atom moved. All the others leave it out.", "The hull is built from a list of measured and predicted phases of these elements, in the same method. Most of those were relaxed by a learned potential and then loosely by DFT, which in a few left the potential's cell as it was.", "In our tests the cohesive energies of 22 transition metals missed by 0.4 eV per atom on average, and a compound carries its elements' errors in proportion.", "The states at the Fermi level are averaged over about 0.1 eV.", "A label such as Zr1 counts that element's sites, in the structure's order.", "The formation energy is relative to ω-Zr (lower in r²SCAN than its usual form) and bcc Ta.", "Our list of phases has no other structure of this formula, so none was compared."], "values": {"formation_energy_eV_per_atom": 0.136, "energy_above_hull_meV_per_atom": 141, "cohesive_energy_eV_per_atom": 6.53, "band_gap_eV": 0.0, "states_at_fermi_level_per_eV_per_atom": 1.42, "unenhanced_sommerfeld_coefficient_mJ_per_K2_per_mol_of_atoms": 3.36, "density_g_per_cm3": 10.33, "volume_Å3_per_atom": 20.85, "magnetic_order": "none", "formation_energy_with_spin_orbit_eV_per_atom": 0.136, "band_gap_with_spin_orbit_eV": 0.0, "states_at_fermi_level_with_spin_orbit_per_eV_per_atom": 1.42, "dimensions_of_bonding": 3, "is_polar": false, "nearest_neighbours_Å": {"Ta–Ta": 2.8, "Zr–Ta": 2.94}, "neighbours": {"Zr1": "5 Ta (4 at 3.02 and 1 at 3.24 Å) and 8 Zr (4 at 3.18 and 4 at 3.41 Å)", "Zr2": "4 Ta at 2.94 Å and 9 Zr (4 at 3.18, 1 at 3.38 and 4 at 3.41 Å)", "Ta1": "8 Zr at 2.94 Å and 4 Ta at 3.41 Å", "Ta2": "8 Ta (4 at 2.80 and 4 at 3.41 Å) and 5 Zr (4 at 3.02 and 1 at 3.24 Å)"}, "lowest_mixture_of_other_formulas": [{"formula": "Zr", "share_of_atoms": 0.571}, {"formula": "Ta", "space_group": "P-42_1m", "share_of_atoms": 0.429, "formation_energy_eV_per_atom": -0.01, "lies_below_the_elements_reference": true, "structure_is_from": "the Materials Project"}], "energy_above_that_mixture_meV_per_atom": 141}, "structure": {"cell": {"a": 3.406, "c": 25.158}, "sites": [["Zr", "4e", 0, 0, 0.1494], ["Zr", "4e", 0, 0, 0.4328], ["Ta", "2a", 0, 0, 0], ["Ta", "4e", 0, 0, 0.2783]], "relaxed_in": "r²SCAN", "before_relaxation": {"source": "a calculated one from the Alexandria database", "space_group": "I4/mmm", "cell": {"a": 3.42, "c": 25.027}, "sites": [["Zr", "4e", 0, 0, 0.1489], ["Zr", "4e", 0, 0, 0.4328], ["Ta", "2a", 0, 0, 0], ["Ta", "4e", 0, 0, 0.2787]]}}, "notes_on_the_results": {"notes": ["DFT reaches this structure both by itself and after a learned potential has taken the relaxation's first steps. No distortion of lower symmetry was looked for, except any that an order of spins or orbitals brings, so the crystal may be unstable against one.", "No lower state came from starting with parallel or opposed spins."]}, "run_times": {"relaxation_and_ground_state": ["The learned potential PET-MAD, first guess at the structure, which DFT may not use (7 atoms): 16 s on 4 vCPUs (AMD EPYC).", "r²SCAN single point, 20 runs: from 11 s (7 atoms, 200 k-points, light settings) to 82 s (14 atoms, 100 k-points, spin-polarised, light settings) on 4 vCPUs (Intel Xeon), summing to 8.9 min.", "r²SCAN relaxation, 3 runs (7 atoms): from 12 s (128 k-points, 4 steps) to 27 s (256 k-points, 7 steps) on 4 vCPUs (Intel Xeon), summing to 54 s.", "r²SCAN relaxation (7 atoms, 675 k-points, 4 steps): 16 s on 16 vCPUs (Intel Xeon).", "r²SCAN single point with band energies (7 atoms, 288 k-points, bands at 157 k-points): 32 s on 4 vCPUs (Intel Xeon).", "r²SCAN single point with density of states (7 atoms, 144 k-points, 1,152-point k-mesh for the density of states): 19 s on 4 vCPUs (Intel Xeon).", "r²SCAN+SOC single point with density of states (7 atoms, 144 k-points, 1,152-point k-mesh for the density of states): 14 s on 16 vCPUs (Intel Xeon).", "Together these used 52 vCPU-minutes."]}}